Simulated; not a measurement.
{"material": "amorphous Hf₀.₇Ga₀.₃O₁.₈₅ on Si₃Ge", "family": "amorphous insulators on silicon, germanium and other cubic channels", "design": {"channel": "Si3Ge", "host": "Hf", "guest": "Ga", "share": 0.3, "nitrogen": 0}, "what": "band alignment of amorphous Hf₀.₇Ga₀.₃O₁.₈₅ and Si₃Ge(001), as the mean of 10 stacks", "method": "A stack is periodic, with two abrupt interfaces on Si₃Ge(001), and has no native oxide, interlayer, hydrogen or fixed charge. The insulator has just enough extra anions to take the electrons of the faces' cut bonds. The channel is an unstrained, ordered cell of eight atoms, and not a random alloy. The insulator was melted and quenched between the faces by the learned potential PET-MAD, with every mass set to 25 u, under restraints that keep the channel whole, its back bonds free of anions, the anions apart and the film unpolarised. Then r²SCAN relaxed it for up to about eight steps at one k-point, with the channel's inner planes held, and lined up the two sides by the potentials at their atoms. The insulator's edges are medians over 6 cells of the glass alone, which PET-MAD quenched and r²SCAN relaxed. They are from PBE0 with 1/ε∞ of exact exchange, in one snapshot of PET-MAD's zero-point and 300 K vibrations. The channel's edges are HSE06's at r²SCAN's lattice, with the valence edge raised as spin–orbit coupling raises r²SCAN's. The code is our DFT code, but for the channel's lattice and spin–orbit shift and the glass's ε∞, which are VASP's. The optical permittivity is from r²SCAN in VASP.", "check_against_measurements": {"summary": "This method failed its check, against internal photoemission from one group on 12 channels and photoemission from seven groups on silicon. Between channels, a change in the insulator's conduction edge over the channel's valence edge was 0.68 eV off (root mean square), where 0.5 was allowed and predicting no change gives 0.70. A change of insulator was 0.69 eV off for electrons, against 0.64, and 0.87 for holes, against 0.92. Without silica, both were about twice as far off as predicting no change. Against internal photoemission, the conduction edges of insulators other than silica lay 0.5 eV too low on silicon, on average, and 0.5 eV too high on germanium. Barriers for holes were 0.7 eV too high on average, and Al₂O₃'s and HfO₂'s on silicon 0.9 to 2.3 eV too high. Nine of the alloy channels weren't compared, SiGe among them. The channel's gap, which the barrier for electrons subtracts, is unchecked, as are the density, the permittivity and the bonds.", "properties": {}}, "caveats": ["The potential feels no long-range field, and it sets where the ions near the interface end up, and so the interface's dipole. Melting eight pairs again in r²SCAN moved their mean barriers by up to 0.7 eV, and the standard errors leave that out.", "A stack has a gap if r²SCAN gives it over 0.3 eV at its one k-point. The others are averaged in, and the mean is unsound if they are the majority.", "By our own rule, a cell is partly crystallised if its cations' strongest Bragg peak is over half a perfect crystal's. Glassy ones have 0.15 to 0.4 of it, and some lie between.", "The hybrid's gaps of these glasses can miss those of real films by about 2 eV either way. Silica's is 9.9 eV against a measured 8.9 (Afanas'ev and Stesmans, 2000)."], "against_photoemission": "This very pair wasn't compared. In the check's HfO₂ on Si, the insulator's conduction edge over the channel's valence edge is 0.65 eV below the median of 3 series of measurements (whose values span 0.1 eV), and the barrier for holes is 1.12 eV above the median of 6 series of measurements (whose values span 0.6 eV). In the check's Hf₀.₇Si₀.₃O₂ on Si, the insulator's conduction edge over the channel's valence edge is 0.37 eV below the median of 2 series of measurements (whose values span 0.5 eV), and the barrier for holes is 1.20 eV above the median of 2 series of measurements (whose values span 0.6 eV). In the check's Hf₀.₉Si₀.₁O₂ on Si, the insulator's conduction edge over the channel's valence edge is 0.25 eV below one group's measured value, and the barrier for holes is 0.63 eV above one group's measured value. This design may miss by another amount.", "percent_of_stacks_with_a_gap": 70.0, "channel_gap_ev": 0.915, "values": {"electron_barrier_ev": 1.527, "hole_barrier_ev": 3.525, "insulator_gap_ev": 5.968, "density_g_cm3": 7.637, "optical_permittivity": 3.803}, "standard_errors_of_sampling": {"electron_barrier_ev": 0.176, "hole_barrier_ev": 0.177, "insulator_gap_ev": 0.044, "density_g_cm3": 0.158, "optical_permittivity": 0.073}, "standard_deviation_between_stacks_ev": 0.523, "with_the_glass_edges_from": {"r2scan": {"electron_barrier_ev": 0.832, "hole_barrier_ev": 2.498}, "hse06": {"electron_barrier_ev": 1.197, "hole_barrier_ev": 3.218}, "dielectric_dependent_pbe0_at_rest": {"electron_barrier_ev": 1.587, "hole_barrier_ev": 3.69}}, "partly_crystallised_but_counted_with_the_rest": {"stacks": "0 of 10", "cells_of_the_glass": "0 of 6"}, "definitions": "The barrier for holes is the channel's valence edge less the insulator's, and that for electrons is the insulator's conduction edge less the channel's. By our own rule, the glass's valence edge passes over one filled level for every 20 anions, which in oxides usually puts it 0.2 to 0.7 eV under the highest, and with nitrogen can put it further. Its conduction edge passes over up to as many empty levels that are spread over fewer than ten atoms.", "run_times": ["r²SCAN and HSE06 on the channel's crystal in our DFT code (8 atoms): 120 s on 16 vCPUs (Intel Xeon).", "melt, quench and vibrations of the glass with PET-MAD, 6 runs (114 atoms): 1,248 to 3,515 s each on 4 vCPUs (AMD EPYC, Intel Xeon).", "r²SCAN relaxation of the glass in our DFT code, 6 runs (114 atoms): 141 to 385 s each on 16 vCPUs (AMD EPYC).", "levels of the glass in our DFT code, once with HSE06 and twice with dielectric-dependent PBE0, 6 runs (114 atoms): 635 to 1,113 s each on 16 vCPUs (AMD EPYC, Intel Xeon).", "melt and quench of the insulator on the channel with PET-MAD, 10 runs (218 atoms): 560 to 1,276 s each on 16 vCPUs (AMD EPYC, Intel Xeon).", "r²SCAN relaxation of the stack in our DFT code, 10 runs (218 atoms): 152 to 430 s each on 16 vCPUs (AMD EPYC, Intel Xeon)."]}